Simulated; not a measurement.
{"formula": "RbAu4In6", "space_group": "P-6m2", "property": "relaxed structure and formation energy", "method": {"name": "r²SCAN", "program": "dft", "known_error": "On alloys and other crystals with few anions or none in our tests, it missed measured formation enthalpies by 0.05 eV per atom and volumes by 1.5% on average. Its competing phases and elements may have used one too. Put on one zero, their energies agreed within 0.13 meV per atom in nine of ten, but about one magnetic run in fifty ended in another state."}, "notes": ["A learned potential took the relaxation's first steps, and DFT finished it. No distortion of lower symmetry was looked for, except any that an order of spins or orbitals brings, so the crystal may be unstable against one.", "The values with spin–orbit coupling rest on a further run, with no atom moved. All the others leave it out.", "The hull is built from a list of measured and predicted phases of these elements, in the same method. Most of those were relaxed by a learned potential and then loosely by DFT, which in a few left the potential's cell as it was.", "In our tests the cohesive energies of 22 transition metals missed by 0.4 eV per atom on average, and a compound carries its elements' errors in proportion.", "The states at the Fermi level are averaged over about 0.1 eV.", "A label such as Au1 counts that element's sites, in the structure's order.", "The formation energy is relative to bcc Rb, fcc Au and tetragonal In.", "Our list of phases has no other structure of this formula, so none was compared."], "structure": {"cell": {"a": 8.13, "c": 4.536}, "sites": [["Rb", "1a", 0, 0, 0], ["Au", "1c", "1/3", "2/3", 0], ["Au", "3k", 0.7944, 0.2056, 0.5], ["In", "3j", 0.535, 0.465, 0], ["In", "3k", 0.1974, 0.8026, 0.5]], "relaxed_in": "r²SCAN", "before_relaxation": {"source": "a measured one from the Crystallography Open Database", "space_group": "P-6m2", "cell": {"a": 8.079, "c": 4.486}, "sites": [["Rb", "1a", 0, 0, 0], ["Au", "1c", "1/3", "2/3", 0], ["Au", "3k", 0.7931, 0.2069, 0.5], ["In", "3j", 0.5347, 0.4653, 0], ["In", "3k", 0.1965, 0.8035, 0.5]]}}, "values": {"formation_energy_eV_per_atom": -0.325, "energy_above_hull_meV_per_atom": 4, "cohesive_energy_eV_per_atom": 2.95, "band_gap_eV": 0.0, "states_at_fermi_level_per_eV_per_atom": 0.32, "unenhanced_sommerfeld_coefficient_mJ_per_K2_per_mol_of_atoms": 0.74, "density_g_per_cm3": 9.99, "volume_Å3_per_atom": 23.6, "magnetic_order": "none", "formation_energy_with_spin_orbit_eV_per_atom": -0.333, "band_gap_with_spin_orbit_eV": 0.0, "states_at_fermi_level_with_spin_orbit_per_eV_per_atom": 0.3, "dimensions_of_bonding": 3, "is_polar": false, "nearest_neighbours_Å": {"Au–In": 2.84, "Rb–In": 3.59}, "neighbours": {"Rb": "12 In (6 at 3.59 and 6 at 4.09 Å) and 6 Au at 3.68 Å", "Au1": "9 In (3 at 2.84 and 6 at 2.97 Å) [tricapped trigonal prism]", "Au2": "6 In (2 at 2.84 and 4 at 2.91 Å), 2 Au at 3.12 Å and 2 Rb at 3.68 Å", "In1": "5 Au (1 at 2.84 and 4 at 2.91 Å), 6 In (2 at 3.21 and 4 at 3.38 Å) and 2 Rb at 4.09 Å", "In2": "4 Au (2 at 2.84 and 2 at 2.97 Å), 6 In (2 at 3.31 and 4 at 3.38 Å) and 2 Rb at 3.59 Å [distorted cuboctahedron]"}, "lowest_mixture_of_other_formulas": [{"formula": "AuIn2", "space_group": "Fm-3m", "share_of_atoms": 0.733, "formation_energy_eV_per_atom": -0.312, "structure_is_from": "the Materials Project"}, {"formula": "Rb2Au3In", "space_group": "Pmma", "share_of_atoms": 0.239, "formation_energy_eV_per_atom": -0.388, "structure_is_by_analogy": true}, {"formula": "Rb2In3", "space_group": "I4/mmm", "share_of_atoms": 0.028, "formation_energy_eV_per_atom": -0.273, "structure_is_from": "the Materials Project"}], "energy_above_that_mixture_meV_per_atom": 4}, "measured": ["Measured at an unlisted temperature: a = 8.079 Å and c = 4.486 Å (Li and Corbett, Inorganic Chemistry, 2007; COD 4339090). The relaxed volume is 2.4% larger. In the measured cell, the relaxed fractional coordinates put every atom within 0.02 Å of its measured place.", "Measured: volume 23.05 Å³/atom (293 K, diffraction)."], "notes_on_the_results": {"notes": ["The relaxed crystal is itself among the listed phases, one from the Materials Project, and the Materials Project or the COD lists a sample in its space group.", "No lower state came from starting with parallel spins."]}, "run_times": {"relaxation_and_ground_state": ["r²SCAN single point, 5 runs (11 atoms): from 19 s (200 k-points, light settings) to 29 s (396 k-points) on 4 vCPUs (AMD EPYC), summing to 2.0 min.", "r²SCAN relaxation, 2 runs (11 atoms): 14 s (200 k-points, 4 steps) and 22 s (396 k-points, 5 steps) on 16 vCPUs (AMD EPYC).", "r²SCAN single point with band energies (11 atoms, 225 k-points, bands at 98 k-points): 16 s on 16 vCPUs (AMD EPYC).", "r²SCAN single point with density of states (11 atoms, 112 k-points, 896-point k-mesh for the density of states): 33 s on 4 vCPUs (AMD EPYC).", "r²SCAN+SOC single point with density of states (11 atoms, 112 k-points, 896-point k-mesh for the density of states): 38 s on 16 vCPUs (AMD EPYC).", "Together these used 34 vCPU-minutes."]}}